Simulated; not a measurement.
{"formula": "Cr6GaAl", "space_group": "Pm-3", "property": "magnetic ground state among collinear orders", "method": {"name": "r²SCAN", "program": "dft", "known_error": "On metals of V to Ni other than oxides and halides in our tests, it told rightly whether a magnet has a net moment or is an antiferromagnet in 82 of 96, made strong magnets' net moments 14% too large on average, and gave moments to 13 of 22 that have no magnetic order. Its competing phases and elements may have used any of our builds. Put on one zero, their energies agreed within 0.13 meV per atom in nine of ten, but about one magnetic run in fifty ended in another state."}, "notes": ["The moments are spins alone, and a site's is that within a sphere whose radius is about 0.4 of its atom's shortest bond.", "r²SCAN puts the magnetic metals Cr, Fe and Co too low in energy beside many of their compounds, so one that has been made can seem unstable, most of all where that element is among its competing phases.", "Plain r²SCAN's moments in the antiferromagnetic metals that we tested were about right where the measured ones are large, but 1 to 2 μB too high where those are about 2 μB or less. Plain r²SCAN also gives moments, small or large, to many metals that have no magnetic order.", "r²SCAN's large moments on Cr made several metals' volumes over 5% too large in our tests."], "caution": "Some of these results are doubtful; see the notes after them.", "values": {"magnetic_order": "antiferromagnetic", "kind_of_order_is_decided_in_this_method": true, "net_moment_μB_per_formula_unit": 0.0, "site_moments_μB": {"Cr": [2.94, -2.94]}, "list_of_orders": [{"order": "the ground state's order (spins opposed in all of the Cr–Cr pairs at 2.43 Å and half at 2.98 Å)", "energy_meV_per_magnetic_atom": -540}, {"order": "spins opposed in 2/3 of the Cr–Cr pairs at 2.43 Å and 1/3 at 2.98 Å", "energy_meV_per_magnetic_atom": -258}, {"order": "spins opposed in half of the Cr–Cr pairs at 2.43 Å and half at 2.98 Å", "energy_meV_per_magnetic_atom": -230}, {"order": "spins opposed in none of the Cr–Cr pairs at 2.43 Å and 2/3 at 2.98 Å (1.3 to 1.9 μB on Cr)", "energy_meV_per_magnetic_atom": -63}, {"order": "parallel spins (0.2 μB on Cr)", "energy_meV_per_magnetic_atom": 0}]}, "structure": {"cell": {"a": 4.869}, "sites": [["Cr", "6f", 0.2503, 0, 0.5], ["Ga", "1a", 0, 0, 0], ["Al", "1b", 0.5, 0.5, 0.5]], "relaxed_in": "r²SCAN", "starting_structure": "a guess, made by putting other elements into another crystal's structure, and relaxing or resizing it with learned potentials"}, "ground_state": {"method": "r²SCAN", "program": "dft", "energy_above_hull_meV_per_atom": 106}, "notes_on_the_results": {"notes": ["By their coarse meshes of k-points, the list's energies can be several meV off.", "Spins are opposed in all of the Cr–Cr pairs at 2.43 Å and in half at 2.98 Å. The spins form alternating (111) layers, 1.4 Å apart.", "This is the lowest state found from 25 collinear starts. The list's distances and energies, per Cr, are from rougher runs with fewer k-points, on one structure close to the final one. With the two compared states relaxed and with the full k-points, this state lies 179 meV per Cr below the state without moments. The list leaves out further states, from −190 up.", "In its magnetic order, a distortion strains the crystal by up to 0.4% and shifts atoms by up to 0.09 Å, which is averaged out in the structure that is given."]}}